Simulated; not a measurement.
{"formula": "CeRuSiH", "space_group": "P4/nmm", "property": "Bader charges", "method": {"name": "r²SCAN, with Bader's analysis of the density", "program": "our DFT code", "known_error": "In our tests on over 100 crystals, our DFT code's and VASP's mean charges of an element differed by 0.01 e in the median, and by about 0.3 e at most, in perchlorates, where our DFT code's match a calculation with all the electrons."}, "notes": ["A Bader charge is not an oxidation state: in a salt it's usually smaller, and in an alloy it also counts how the atoms share the space.", "Our own script averages the atoms' charges, and gives any maximum of the density on a bond between two like atoms of a non-metal or metalloid to those atoms.", "Electrons between the atoms, as in an electride, count as an atom's unless the density has a maximum there.", "The remaining notes are on the crystal's structure and ground state.", "r²SCAN leaves the 4f electron of trivalent Ce at the Fermi level, which can make an insulator a metal. A partly filled 4f shell has several states in r²SCAN, and a calculation can end in one that is up to 0.1 eV per atom above the lowest.", "r²SCAN can give a metal moments that are too large, or that the real one lacks, and can choose the wrong order."], "values": {"mean_charges_e": {"Ce": 1.66, "Ru": -1.04, "Si": 0.07, "H": -0.69}, "mean_basin_volumes_Å3": {"Ce": 20.2, "Ru": 18.9, "Si": 17.0, "H": 8.7}}, "structure": {"origin_choice": 2, "cell": {"a": 4.181, "c": 7.414}, "sites": [["Ce", "2c", 0.25, 0.25, 0.3302], ["Ru", "2a", 0.75, 0.25, 0], ["Si", "2c", 0.25, 0.25, 0.8498], ["H", "2b", 0.75, 0.25, 0.5]], "relaxed_in": "r²SCAN", "starting_structure": "a calculated one from the Materials Project"}, "ground_state": {"method": "r²SCAN", "program": "our DFT code", "energy_above_hull_meV_per_atom": 15, "magnetic_order": "antiferromagnetic"}, "run_times": {"this_property": ["Our DFT code, r²SCAN single point with Bader charges (16 atoms, 360 k-points, spin-polarised): 2.3 min on 16 vCPUs (AMD EPYC)."]}}